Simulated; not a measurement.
{"formula": "Pd6PtBi", "space_group": "P4/mmm", "property": "orbital make-up of the electronic states", "method": {"name": "r²SCAN, with Löwdin's projections of the states", "program": "our DFT code", "known_error": "In our tests on 61 crystals, our DFT code and VASP agreed within 0.05 eV on a centre and 1 point on a share nine times in ten, but another choice of orbitals often changes a share by 10 to 60% of itself, and typically moves a centre by 0.1 eV, or by 0.3 for an early metal's d and 0.7 for a metal's p."}, "notes": ["Our DFT code projects the states on free atoms' orbitals, made orthogonal by Löwdin's method, and our own script averages over energy, so counts and shares are approximate.", "A shell's centre is the mean energy of the middle 80% of its filled states, over all its element's atoms, and its marks are the means around their 10% and 90% points. Its count includes its share of the bonds, so a formally empty shell has one too.", "Energies are from the Fermi level, and states are counted down to −12 eV, or −17 for Bi 6s and Bi 6p. A shell may have gaps between its marks, so its centre is a mean and needn't be a level. Weight in a distant band can pull a mark far out, and the centre too.", "Densities of states are of both spins, and are converged to about 5%, except beside narrow peaks and in dips. Those at the Fermi level are averaged over about 0.1 eV, so beside a steep edge they take in its tail.", "The rest of the states lies in shells that aren't named, such as most elements' outer s, or in no orbital, as between the atoms. Most metals' empty p shells aren't projected on, so their neighbours' counts and shares take in part of that weight.", "These states are calculated without spin–orbit coupling, which would split Bi 6p and Pt 5d."], "values": {"filled_shells": {"Pd 4d": {"electrons_per_atom": 9.3, "centre_eV": -2.51, "lower_mark_eV": -4.6, "upper_mark_eV": -0.6}, "Pt 5d": {"electrons_per_atom": 9.0, "centre_eV": -2.49, "lower_mark_eV": -4.7, "upper_mark_eV": -0.3}, "Bi 6s": {"electrons_per_atom": 1.7, "centre_eV": -11.46, "lower_mark_eV": -12.4, "upper_mark_eV": -3.1}, "Bi 6p": {"electrons_per_atom": 2.9, "centre_eV": -4.58, "lower_mark_eV": -6.1, "upper_mark_eV": -1.6}}, "states_at_the_fermi_level_per_eV_per_atom": 0.94, "mean_states_per_eV_per_atom_in_ranges_from_the_fermi_level": {"−1.5 to 0 eV": 1.59, "−0.3 to 0 eV": 1.64, "0 to 0.3 eV": 0.56, "0 to 1.5 eV": 0.4}, "shares_at_the_fermi_level_percent": {"Pd 4d": 71, "Pt 5d": 18, "Bi 6p": 3, "Bi 6s": 2, "the rest": 6}, "states_at_the_fermi_level_per_eV_per_atom_of_its_element": {"Pd 4d": 0.89, "Pt 5d": 1.36, "Bi 6s": 0.12, "Bi 6p": 0.25}}, "structure": {"cell": {"a": 5.629, "c": 4.043}, "sites": [["Pd", "2e", 0, 0.5, 0.5], ["Pd", "4j", 0.2443, 0.2443, 0], ["Pt", "1b", 0, 0, 0.5], ["Bi", "1d", 0.5, 0.5, 0.5]], "relaxed_in": "r²SCAN", "starting_structure": "a calculated one from the Alexandria database"}, "ground_state": {"method": "r²SCAN", "program": "our DFT code", "energy_above_hull_meV_per_atom": 21, "magnetic_order": "none"}, "notes_on_the_results": {"notes": ["Within 1.5 eV of the Fermi level the density of states, per eV and atom and averaged over about 0.1 eV, is highest (2.10) at the lower end of that range. Within 1.5 eV of the Fermi level it is lowest (0.30) at +1.00 eV."]}, "run_times": {"this_property": ["Our DFT code, r²SCAN single point with density of states (8 atoms, 441 k-points, 2,304-point k-mesh for the density of states): 17 s on 16 vCPUs (AMD EPYC)."]}}